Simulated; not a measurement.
{"formula": "AgNiSbS3", "space_group": "P2_12_12_1", "property": "point defect", "of": {"defect": "Sb on Ni's site"}, "method": {"name": "HSE06 supercell at one k-point, with the atoms held where r²SCAN left them after a search in PBEsol, and corrected for its size", "program": "VASP 6.6.1, with our DFT code for the band gap and the permittivities, and pydefect 0.10.1 for the correction"}, "notes": ["Charges from +3 to +1 were calculated, in a supercell of 96 atoms whose images lie 12.8 Å apart. There, at one mean-value k-point, away from Γ, VASP relaxed ten defect structures with PBEsol, and then, with r²SCAN, the best at each charge that the defect held. A relaxation stops, often at its first step in the second functional, once it is predicted to gain under 4 meV more in the first or 8 meV in the second, and that gain is counted. One that runs out of steps may have up to 50 meV left. The size correction (after Kumagai and Oba) uses a static permittivity of 15 to 21 by axis.", "Only the nearest neighbours are listed, so longer bonds may be left out.", "The remaining notes are on the crystal's structure and ground state.", "r²SCAN puts Cu's and Ag's filled d levels too high, so such a compound's gap is typically 0.6 to 1.1 eV too narrow, and can close."], "caution": "Some of these results are doubtful; see the notes after them.", "structure": {"cell": {"a": 5.075, "b": 7.727, "c": 13.024}, "sites": [["Ag", "4a", 0.0277, 0.1283, 0.4399], ["Ni", "4a", 0.018, 0.6125, 0.7445], ["Sb", "4a", -0.0054, 0.1524, 0.1333], ["S", "4a", 0.1638, 0.1246, 0.911], ["S", "4a", 0.1952, 0.3563, 0.7097], ["S", "4a", 0.2126, 0.6047, 0.8942]], "relaxed_in": "r²SCAN", "starting_structure": "a calculated one from the Open Quantum Materials Database"}, "values": {"host_band_gap_eV": 1.72, "stable_charges": [1, 0], "further_charges_may_be_stable": true, "transition_levels": [{"charges": "+1/0", "above_valence_band_eV": null, "below_conduction_band_eV": null}]}, "ground_state": {"method": "r²SCAN", "program": "our DFT code", "energy_above_hull_meV_per_atom": 33, "magnetic_order": "none"}, "notes_on_the_results": {"notes": ["VASP then ran HSE06 on one of the defect's structures and on the perfect cell, with the atoms held. Those are the states that were stable in r²SCAN or might become so, and the hybrid hasn't tested any other charge. The valence-band top is the perfect cell's highest level, moved by r²SCAN's step from its k-point to the true top, and the gap of 1.7 eV is HSE06's by our DFT code. These values leave out spin–orbit coupling, which narrows the ground state's gap by 0.02 eV.", "As the Fermi level rises through the gap, the defect's charge goes from +1 to 0. (+1/0) isn't settled: at a charge of 0, not every starting structure settled in the search for a distortion that traps its electron. It isn't known whether the defect can turn negative.", "Counting from the valence-band top, the study from r²SCAN's energies, in the same gap, has (+1/0) not settled.", "At a charge of +1, it has 4 S at 2.52 to 2.67 Å, where Ni had 4 S at 2.19 to 2.25 Å, and lies 0.8 Å off the site."], "on_the_method": {"known_error": "This sort of defect wasn't checked systematically, but donors' levels deeper than 0.1 eV were 0.3 eV from measured ones on average, and anion vacancies' 0.5 eV."}}, "run_times": {"this_property": ["Our DFT code, r²SCAN single point (24 atoms, 24 k-points): 36 s on 4 vCPUs (Intel Xeon).", "Our DFT code, HSE06 single point with band energies (24 atoms, 30 k-points, bands at 7 k-points): 3.8 min on 32 vCPUs (AMD EPYC).", "Our DFT code, r²SCAN single point with band energies (24 atoms, 48 k-points, bands at 4 k-points): 69 s on 4 vCPUs (Intel Xeon).", "Our DFT code, r²SCAN DFPT Γ-point phonons, permittivity and Born charges with their ground state (24 atoms, 80 k-points, further k-points of its own for the field's response): 9.6 min on 16 vCPUs (Intel Xeon).", "pydefect, finite-size charge corrections, 12 runs: 2 s each on 4 vCPUs, summing to 24 s.", "Its runs, timed or not, include those on the perfect crystal, and the semilocal search for the defect's structures."]}}